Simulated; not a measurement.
{"formula": "Zn4SiS6", "space_group": "Cc", "property": "large polarons", "method": {"name": "r²SCAN, by Fröhlich's model and Feynman's solution of it, from the band masses, the Born charges and the vibrations at Γ", "program": "dft", "known_error": "In our tests on six simple semiconductors and halides, the electrons' coupling lay within 20% of the value that follows from measurements in five (listed by Devreese, arXiv:cond-mat/0004497) and was half of it in CuCl (whose measured phonon we took from memory), and holes, edges of d or f bands and compounds of Pb, Bi or Po weren't tested."}, "notes": ["Masses are in electron masses, at the polar phonons' energy from each band edge, and α is the Fröhlich coupling. The model leaves out short-range forces, which can trap a carrier whatever its α.", "The remaining notes are on the crystal's structure and ground state.", "The gap in r²SCAN is typically 20 to 30% too narrow, by our tests."], "values": {"electron_frohlich_coupling": 0.826, "electron_polaron_binding_meV": 29, "electron_polaron_mass_m_e": 0.31, "hole_frohlich_coupling": 1.46, "hole_polaron_binding_meV": 53, "hole_polaron_mass_m_e": 1.1, "mean_longitudinal_polar_phonon_meV": 35}, "structure": {"cell": {"a": 11.678, "b": 6.756, "c": 11.667, "beta": 109.53}, "sites": [["Zn", "4a", 0, 0.0702, 0], ["Zn", "4a", 0.1411, 0.283, 0.3446], ["Zn", "4a", 0.3298, 0.3998, 0.6945], ["Zn", "4a", 0.3453, 0.1044, 0.0024], ["Si", "4a", 0.0763, 0.232, 0.7571], ["S", "4a", 0.1334, 0.487, 0.688], ["S", "4a", 0.1407, 0.0246, 0.1996], ["S", "4a", 0.1461, 0.252, 0.9468], ["S", "4a", 0.3281, 0.2462, 0.5088], ["S", "4a", 0.3863, 0.2581, 0.1949], ["S", "4a", 0.4537, 0.2734, 0.8856]], "relaxed_in": "r²SCAN", "starting_structure": "a guess, made by putting other elements into another crystal's structure, and relaxing or resizing it with learned potentials"}, "ground_state": {"method": "r²SCAN", "program": "dft", "energy_above_hull_meV_per_atom": 70, "magnetic_order": "none"}, "notes_on_the_results": {"notes": ["ε∞ is 5.63 and ε₀ is 10.1, and 1/ε∞ − 1/ε₀, as a mean over directions, is 0.0785. The longitudinal polar modes that screen most lie between 16 and 74 meV. One mean stands for them only roughly.", "Electrons, at Γ: the conductivity mass is 0.27, and α uses ⟨√m⟩² = 0.27. Summed over the polar modes, α is 0.83, and with a mean phonon of 35 meV the length √(ħ/2mω) is 20.0 Å. The polaron is bound by 29.4 meV, and its mass is 0.31.", "Holes, at Γ: the conductivity mass is 0.77, and α uses ⟨√m⟩² = 0.85. Summed over the polar modes, α is 1.46, and with a mean phonon of 35 meV the length √(ħ/2mω) is 11.2 Å. The polaron is bound by 52.6 meV, and its mass is 1.1. With the band's anisotropy, the coupling is taken to add to the polaron's mass as α = 1.69 would in a round band. By direction and band, the masses run from about 0.39 to 1.6 or more, so one mass stands for them only roughly."]}, "run_times": {"this_property": ["r²SCAN DFPT Γ-point phonons, permittivity and Born charges with their ground state (22 atoms, 32 k-points, further k-points of its own for the field's response): 1.8 min on 16 vCPUs (AMD EPYC).", "r²SCAN single point with band energies (22 atoms, 24 k-points, bands at 105 k-points): 62 s on 16 vCPUs (Intel Xeon).", "Together these used 45 vCPU-minutes."]}}